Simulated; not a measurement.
{"formula": "ScFeCo2Sb2", "space_group": "Pmn2_1", "property": "band gap", "method": {"name": "HSE06, without phonons or spin–orbit coupling", "program": "dft", "known_error": "In our tests HSE06 and r²SCAN disagreed on which magnets are half-metals, as on Co₂MnSi and Co₂FeSi, and we have no test of one spin's gap against measurement."}, "notes": ["The run keeps the crystal's symmetry, so it could miss a gap that needs orbitals or charges to order.", "HSE06 exaggerates a metal's splitting of the spins, and can make a half-metal of one that really has no such gap, or no moments.", "The remaining notes are on the crystal's structure and ground state.", "r²SCAN puts the magnetic metals Cr, Fe and Co too low in energy beside many of their compounds, so one that has been made can seem unstable, most of all where that element is among its competing phases.", "r²SCAN can give a metal moments that are too large, or that the real one lacks, and can choose the wrong order."], "caution": "Some of these results are doubtful; see the notes after them.", "structure": {"cell": {"a": 4.205, "b": 8.298, "c": 5.937}, "sites": [["Sc", "2a", 0, 0.121, 0], ["Fe", "2a", 0, 0.6185, 0.0116], ["Co", "2a", 0, 0.3894, 0.2674], ["Co", "2a", 0, 0.8574, 0.2461], ["Sb", "2a", 0, 0.1323, 0.4997], ["Sb", "2a", 0, 0.6249, 0.5237]], "relaxed_in": "r²SCAN", "starting_structure": "a calculated one from the Open Quantum Materials Database"}, "values": {"band_gap_eV": 0.0, "gap_of_one_spin_eV": 0.97}, "ground_state": {"method": "r²SCAN", "program": "dft", "energy_above_hull_meV_per_atom": 165, "band_gap_eV": 0.0, "band_gap_with_spin_orbit_eV": 0.0, "magnetic_order": "ferrimagnetic"}, "notes_on_the_results": {"notes": ["It is a half-metal in HSE06: the minority spin has a gap of 0.97 eV, with the Fermi level about 0.2 eV above the gap's lower edge.", "The moments change markedly in HSE06: one on Co is 1.45 μB, against 0.34 μB in r²SCAN.", "In a metal a hybrid usually overstates the moments of d electrons, so the larger moment needn't be the right one.", "In r²SCAN it is a half-metal too."]}, "run_times": {"this_property": ["HSE06 single point with band energies (12 atoms, 108 k-points, bands at 10 k-points, spin-polarised): 5.5 min on 16 vCPUs (Intel Xeon).", "HSE06 single point (12 atoms, 108 k-points, spin-polarised): 3.6 min on 16 vCPUs (Intel Xeon).", "Together these used 2.4 vCPU-hours."]}}